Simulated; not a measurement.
{"material": "AlN with B on 8.33% of the cation sites, as a (0001) film at -3% biaxial strain", "series": ["AlN with 4 X on cation sites, in a cell of 48 formula units, as a film at -3% strain: the element X changes", "AlN with n B on cation sites, in a cell of 48 formula units, as a film at -3% strain: the number n changes", "AlN with 4 B on cation sites, in a cell of 48 formula units, as a film: the strain changes", "Wurtzites with 4 B on cation sites, in a cell of 48 formula units, as a film at -3% strain: the host changes"], "method": "Plane-wave PAW DFT in our DFT code, with static nuclei, in a neutral periodic cell of 48 formula units, Al44B4N48. Structures were searched with the learned potential PET-MAD, which also proposed the steps, and relaxed on r²SCAN+rVV10's forces at the k-point (¼, ¼, ¼). Values in r²SCAN, PBEsol and LDA are each relaxed again in that functional, on its own lattice, and HSE06's are single points on the r²SCAN+rVV10 structures. Energies, gaps and charges are taken on four k-points that include Γ, after a search for lower electronic states, which also tries spin in the main method, and in the others if the gap is narrow. A gap is between the last filled and the first empty level there, a defect's included. The smooth cutoff is centred at 570 eV, or 510 eV in HSE06. The film is a bulk cell with no surfaces, whose plane is held at this strain from the same composition's stress-free wurtzite phase (positive is tensile). Its height is free. The cations are in one fixed quasi-random arrangement. Coordinations are Hoppe's effective ones, with their weighted bond lengths. The layered structure is the wurtzite's own cell, relaxed with each column's mean buckling held at zero, so it needn't be a minimum. Two cells' levels are lined up by the mean electrostatic potential at their N atoms. There is no vibrational, surface or interface energy.", "known_errors": ["The checks against measurements give mean differences, for r²SCAN+rVV10 unless another method is named. Our marks were set beforehand. A value's is in brackets, and changes between compositions or stresses have to be within 50% of their size, with 80% going the right way.", "The lattice constant a, against AlScN and GaScN films: 0.8% off on 13 values (mark 1%); the changes are 31% off; 9 of 9 go the right way. This met our marks.", "The ratio c/a, against AlScN, AlBN, GaScN and ZnMgO films: 0.9% off on 20 values (mark 1.5%); the changes are 33% off; 12 of 12 go the right way. This met our marks.", "The HSE06 gap, against AlScN, AlBN, AlYN and ZnMgO films: 12% off on 13 values (mark 10%); the changes are 39% off; 7 of 8 go the right way. This missed our marks.", "The dopant's share past which rock salt is lower than wurtzite, against where it first appears in films: 33% off on 4 values (mark 25%). This missed our marks. It's 49% against 35 to 40% in AlScN, 37% against 58% in ZnMgO, and 19% against 30% in AlCrN.", "Other dopants weren't checked, nor the effects of vacancies or strain.", "VASP's r²SCAN+rVV10 differs by 1% on 7 energies (of 339 meV per formula unit on average).", "In undoped crystals, on 33 energies (of 350 meV per formula unit on average), the differences from the RPA are 3% for r²SCAN+rVV10, 5% for r²SCAN, 9% for PBEsol, 6% for LDA and 4% for HSE06.", "A doped cell's stress-free phases are searched twice, the second time harder. So a lower form may remain.", "Another quasi-random arrangement of the dopants changed 36 energies between phases by 5% on average, and 27 meV per formula unit at most."], "energy_over_the_wurtzite_phase_meV_per_formula_unit": {"layered hexagonal (held flat)": {"r²SCAN+rVV10": 590.5, "r²SCAN": 579.2, "PBEsol": 568.9, "LDA": 591.8, "HSE06": 582.1, "methods_agree_on_the_sign": "yes"}}, "lowest_of_these": {"r²SCAN+rVV10": "wurtzite", "r²SCAN": "wurtzite", "PBEsol": "wurtzite", "LDA": "wurtzite", "HSE06": "wurtzite"}, "changes": {"from": "AlN with B on 8.33% of the cation sites, as a (0001) film at 0% biaxial strain", "the layered hexagonal (held flat) phase's energy over the wurtzite phase's, in meV per formula unit": {"r²SCAN+rVV10": 190.6, "r²SCAN": 179.1, "PBEsol": 195.3, "LDA": 206.2, "HSE06": 186.5, "methods_agree_on_the_sign": "yes"}, "the wurtzite phase's gap, in eV": {"r²SCAN+rVV10": 0.35, "r²SCAN": 0.35, "PBEsol": 0.32, "LDA": 0.14, "HSE06": 0.36, "methods_agree_on_the_sign": "yes"}, "the wurtzite phase's last filled and first empty levels, in eV": {"HSE06": [-0.19, 0.17]}}, "phases": {"wurtzite": {"search": "PET-MAD relaxed 17 starts, of which 17 kept this phase, and r²SCAN+rVV10 refined 1.", "r²SCAN+rVV10": {"a_A": 2.969, "c_A": 4.986, "c_over_a": 1.679, "mean_u": 0.3742, "least_and_most_buckling_of_a_column_A": [0.57, 0.73], "volume_per_cation_site_A3": 19.04, "by_element": {"Al": {"coordination": 4.0, "bond_A": 1.854, "bader_charge_e": 2.5}, "B": {"coordination": 3.9, "bond_A": 1.63, "bader_charge_e": 2.22}, "N": {"coordination": 3.8, "bond_A": 1.822, "bader_charge_e": -2.48}}, "mean_stress_in_the_plane_GPa": -17.2}, "r²SCAN": {"a_A": 2.973, "c_A": 4.991}, "PBEsol": {"a_A": 2.977, "c_A": 4.999}, "LDA": {"a_A": 2.954, "c_A": 4.961}, "gap_eV": {"r²SCAN+rVV10": 5.29, "r²SCAN": 5.3, "PBEsol": 4.48, "LDA": 4.59, "HSE06": 6.05}}, "layered hexagonal (held flat)": {"r²SCAN+rVV10": {"a_A": 2.969, "c_A": 5.001, "c_over_a": 1.684, "mean_u": 0.5, "least_and_most_buckling_of_a_column_A": [0.0, 0.0], "volume_per_cation_site_A3": 19.1, "by_element": {"Al": {"coordination": 3.4, "bond_A": 1.78, "bader_charge_e": 2.51}, "B": {"coordination": 3.0, "bond_A": 1.447, "bader_charge_e": 2.31}, "N": {"coordination": 3.0, "bond_A": 1.716, "bader_charge_e": -2.5}}, "mean_stress_in_the_plane_GPa": -41.1}, "r²SCAN": {"a_A": 2.973, "c_A": 5.061}, "PBEsol": {"a_A": 2.977, "c_A": 4.953}, "LDA": {"a_A": 2.954, "c_A": 4.914}, "gap_eV": {"r²SCAN+rVV10": 4.34, "r²SCAN": 4.27, "PBEsol": 3.7, "LDA": 3.89, "HSE06": 5.05}, "last_filled_and_first_empty_levels'_shifts_from_the_wurtzite_phase_eV": {"HSE06": [0.67, -0.33]}}}, "r²SCAN+rVV10_structure_of_the_wurtzite_phase": {"cell_A": [[8.908, 0.0, 0.0], [0.0, 10.286, 0.0], [0.0, 0.0, 9.972]], "fractional_positions": {"Al": "0.0006 0.9980 0.0009; 0.1681 0.2500 0.0006; 0.9988 0.1667 0.2504; 0.1722 0.4172 0.2543; 0.0052 0.0006 0.5013; 0.1727 0.2475 0.5014; 0.9996 0.1658 0.7521; 0.1733 0.4161 0.7447; 0.0012 0.4995 0.0012; 0.1689 0.7504 0.0001; 0.9970 0.6669 0.2510; 0.1714 0.9175 0.2559; 0.0069 0.5020 0.5015; 0.1741 0.7476 0.5024; 0.9991 0.6671 0.7520; 0.1711 0.9169 0.7444; 0.3341 0.9998 0.9991; 0.4986 0.2546 0.9932; 0.3372 0.1637 0.2535; 0.4984 0.4232 0.2524; 0.4940 0.2530 0.5046; 0.3356 0.1689 0.7454; 0.3351 0.4989 0.9926; 0.5015 0.7489 0.0040; 0.3379 0.6611 0.2543; 0.5002 0.9140 0.2553; 0.4967 0.7473 0.4954; 0.3389 0.6596 0.7452; 0.4976 0.9166 0.7444; 0.6647 0.0002 0.0005; 0.8327 0.2513 0.0018; 0.6650 0.1696 0.2504; 0.8306 0.4238 0.2519; 0.6597 0.0032 0.5013; 0.8334 0.2523 0.5015; 0.6644 0.1727 0.7515; 0.8279 0.4175 0.7505; 0.6616 0.5018 0.9985; 0.8289 0.7477 0.0052; 0.8285 0.9129 0.2522; 0.6572 0.5024 0.4982; 0.8301 0.7489 0.4953; 0.6618 0.6622 0.7500; 0.8303 0.9149 0.7501", "B": "0.3349 0.9993 0.5000; 0.4990 0.4175 0.7389; 0.3385 0.4957 0.4992; 0.6650 0.6667 0.2495", "N": "0.9993 0.9957 0.1902; 0.1692 0.2488 0.1901; 0.0015 0.1693 0.4372; 0.1883 0.4223 0.4466; 0.9991 0.9980 0.6878; 0.1656 0.2484 0.6866; 0.9996 0.1662 0.9399; 0.1667 0.4162 0.9330; 0.0032 0.4991 0.1897; 0.1700 0.7500 0.1904; 0.0031 0.6703 0.4372; 0.1874 0.9226 0.4462; 0.9999 0.4998 0.6883; 0.1696 0.7463 0.6884; 0.9989 0.6679 0.9407; 0.1682 0.9170 0.9333; 0.3364 0.9979 0.1850; 0.5000 0.2562 0.1845; 0.3358 0.1473 0.4448; 0.4797 0.4227 0.4407; 0.3354 0.0028 0.6670; 0.4998 0.2694 0.6928; 0.3335 0.1655 0.9333; 0.4991 0.4188 0.9136; 0.3338 0.4995 0.1795; 0.5165 0.7414 0.1973; 0.3340 0.6440 0.4453; 0.4806 0.9227 0.4445; 0.3514 0.4899 0.6753; 0.5013 0.7494 0.6817; 0.3352 0.6669 0.9343; 0.4991 0.9151 0.9342; 0.6644 0.0011 0.1891; 0.8320 0.2545 0.1889; 0.6628 0.1720 0.4382; 0.8327 0.4213 0.4397; 0.6646 0.0045 0.6879; 0.8339 0.2507 0.6879; 0.6663 0.1674 0.9381; 0.8312 0.4185 0.9390; 0.6639 0.5187 0.1931; 0.8141 0.7401 0.1956; 0.6640 0.6679 0.4173; 0.8316 0.9194 0.4390; 0.6476 0.4914 0.6890; 0.8290 0.7460 0.6840; 0.6653 0.6671 0.9350; 0.8321 0.9148 0.9391"}}, "run_times": ["one phase's search with PET-MAD, and its r²SCAN+rVV10 relaxations in our DFT code (96 atoms): 126 s on 4 vCPUs (AMD EPYC).", "one phase's search with PET-MAD, and its r²SCAN+rVV10 relaxations in our DFT code (96 atoms): 102 s on 8 vCPUs (AMD EPYC).", "one phase's r²SCAN+rVV10 relaxations in our DFT code as a clamped film, with starts and steps from PET-MAD (96 atoms): 118 s on 4 vCPUs (AMD EPYC).", "one route's r²SCAN+rVV10 relaxations and elastic bands in our DFT code, with starts and steps from PET-MAD (96 atoms): 759 s on 8 vCPUs (AMD EPYC).", "r²SCAN+rVV10 single points in our DFT code, with a search for lower electronic states and Bader charges (96 atoms): 125 s on 16 vCPUs (AMD EPYC).", "the phases, bands and saddle relaxed again in r²SCAN, in our DFT code, with steps from PET-MAD (96 atoms): 577 s on 8 vCPUs (AMD EPYC).", "r²SCAN single points in our DFT code, with a search for lower electronic states (96 atoms): 32 s on 16 vCPUs (AMD EPYC).", "the phases, bands and saddle relaxed again in PBEsol, in our DFT code, with steps from PET-MAD (96 atoms): 547 s on 8 vCPUs (AMD EPYC).", "PBEsol single points in our DFT code, with a search for lower electronic states (96 atoms): 24 s on 16 vCPUs (AMD EPYC).", "the phases, bands and saddle relaxed again in LDA, in our DFT code, with steps from PET-MAD (96 atoms): 476 s on 8 vCPUs (AMD EPYC).", "LDA single points in our DFT code, with a search for lower electronic states (96 atoms): 27 s on 16 vCPUs (AMD EPYC).", "HSE06 single points in our DFT code, with a search for lower electronic states (96 atoms): 21 s on one H200."]}